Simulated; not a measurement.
{"formula": "Ba(O2)3", "space_group": "Pbca", "property": "lattice thermal conductivity", "of": {"temperature_K": 300}, "method": {"name": "harmonic phonons by finite displacements in r²SCAN", "program": "Our DFT code for the forces and phonopy 4.13 for the interpolation, with our own scripts for the force constants and sums", "known_error": "In our tests of r²SCAN, 11 of 136 crystals with a measured structure had an imaginary mode, and in 7 crystals whose lowest mode was at 20i to 73i cm⁻¹, VASP's lay within 9 cm⁻¹ of it."}, "notes": ["The electrons are smeared by 0.15 eV, which weakens any anomaly that comes from the Fermi surface.", "The k-points can move a metal's low modes far: in our tests a denser mesh raised one by half in one metal, and made a large imaginary one real in another.", "The spectrum is that of this magnetic state, and weak moments that the real metal lacks could hide an instability.", "Wavevectors q are in the reciprocal axes of the conventional cell.", "The remaining notes are on the crystal's structure and ground state.", "r²SCAN can give a metal moments that are too large, or that the real one lacks, and can choose the wrong order."], "caution": "The crystal's structure or ground state is in some doubt; see the notes after the results.", "values": {"conductivity_W_per_m_K": null}, "structure": {"cell": {"a": 7.275, "b": 7.117, "c": 16.844}, "sites": [["Ba", "8c", 0.0484, 0.2445, 0.146], ["O", "8c", 0.0813, 0.6951, 0.5149], ["O", "8c", 0.1416, 0.8369, 0.2229], ["O", "8c", 0.182, 0.0593, 0.3858], ["O", "8c", 0.1146, 0.6544, 0.2107], ["O", "8c", 0.1966, 0.0629, 0.8698], ["O", "8c", 0.1647, 0.5618, 0.5484]], "relaxed_in": "r²SCAN", "starting_structure": "a calculated one from the Materials Project"}, "ground_state": {"method": "r²SCAN", "program": "our DFT code", "energy_above_hull_meV_per_atom": 84, "magnetic_order": "ferrimagnetic", "kind_of_order_is_decided_in_this_method": false}, "notes_on_the_results": {"notes": ["No conductivity was calculated, since the Boltzmann equation needs every phonon to be real.", "There are imaginary modes at 4 of the 8 wavevectors that were calculated. The lowest calculated mode is 27i cm⁻¹ at q = (1/2, 0, 0). It has 82% of its kinetic energy on Ba and 18% on O, and moves the atoms mostly along b. Ba moves furthest. So in r²SCAN the crystal would distort at 0 K, but that functional can invent such a mode in a magnetic metal. In our test it gave a stable ferromagnet (hcp Co) a mode of about 250i cm⁻¹ in two codes, where PBEsol has a real one at 266 cm⁻¹.", "The remaining notes are on the crystal's structure and ground state.", "The crystal's relaxation moved far from the starting structure.", "Started from a learned potential's guess instead, DFT relaxes the crystal into another form, with space group Pbca and 16.20 Å³ per atom, which is 9 meV per atom lower.", "Another structure of this formula, one from the Materials Project in space group Pbca too but with its atoms arranged differently, lies 13 meV per atom below the crystal.", "The crystal's O₂ or O₃ groups have unpaired electrons, which r²SCAN spreads into a band. The superoxides of K, Rb and Cs are really insulators (Kováčik et al., 2012, arXiv:1206.1423), and this crystal may well be one too."]}, "run_times": {"this_property": ["Our DFT code, r²SCAN single point, 384 runs (spin-polarised): from 60 s (56 atoms, 64 k-points) to 31 min (112 atoms, 72 k-points) on 16 vCPUs, summing to 61 h.", "phonopy, phonon spectrum and thermal properties from given force constants (56 atoms): 5 s on 4 vCPUs (Intel Xeon).", "phonopy, phonon density of states from given force constants (56 atoms): 2 s on 4 vCPUs (Intel Xeon).", "Together these used 976 vCPU-hours."]}}